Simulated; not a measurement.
{"formula": "CsGaSiO4", "space_group": "P6_3", "property": "refractive index and optical absorption", "method": {"name": "r²SCAN by independent particles, moved to HSE06's gap, without excitons, local fields, phonons or spin–orbit coupling", "program": "dft", "known_error": "In our tests on 54 crystals with direct gaps over 1.2 eV, it missed the refractive index measured below the gap by 3% on average, while Abbe numbers were about a quarter too high, and absorption near the edge was often only half the measured."}, "notes": ["The onsets share the error of HSE06's gap. In our tests on 19 crystals other than halides to which it gave over 6 eV, HSE06 missed the measured gap, mostly an edge of absorption, by 0.65 eV on average, and was usually too narrow.", "Coordinates of k are in the reciprocal axes of the conventional cell.", "The remaining notes are on the crystal's structure and ground state.", "The gap in r²SCAN is typically 20 to 30% too narrow, by our tests."], "caution": "The crystal's structure or ground state is in some doubt; see the notes after the results.", "structure": {"cell": {"a": 5.446, "c": 9.009}, "sites": [["Cs", "2a", 0, 0, 0], ["Ga", "2b", "1/3", "2/3", 0.1908], ["Si", "2b", "1/3", "2/3", 0.8078], ["O", "2b", "1/3", "2/3", 0.9878], ["O", "6c", 0.0224, 0.5977, 0.7497]], "relaxed_in": "r²SCAN", "starting_structure": "a calculated one, made by putting other elements into a structure from the Materials Project or the Crystallography Open Database and relaxing it with the learned potential PET-OMat"}, "values": {"refractive_index_at_long_wavelengths": 1.62, "electronic_permittivity": 2.61, "refractive_index_at_589_nm": 1.63, "refractive_index_at_589_nm_by_polarisation": {"across c": 1.64, "along c": 1.62}, "birefringence_at_long_wavelengths": 0.015, "birefringence_at_589_nm": 0.016, "abbe_number": 66, "onset_of_direct_absorption_at_1_per_μm_eV": 6.99, "onset_above_band_gap_eV": 0.97, "onset_of_direct_absorption_at_10_per_μm_eV": 7.46, "direct_absorption_at_589_nm_per_μm": 0, "efficiency_of_an_ideal_solar_cell_0.5_μm_thick_by_direct_absorption_percent": 0.0}, "ground_state": {"method": "r²SCAN", "program": "dft", "energy_above_hull_meV_per_atom": 27, "magnetic_order": "none"}, "notes_on_the_results": {"notes": ["Every transition is moved up by 1.15 eV, which makes the least direct gap 6.05 eV, as in HSE06. The band gap in HSE06 is 6.02 eV, and without phonons nothing is absorbed between the two.", "The transition across r²SCAN's least direct gap, at a point near k = (0, 0, 0.04), is forbidden or nearly so: its Kane energy 2|p|²/m is under 0.01 eV. The first transition at that point whose mean Kane energy is 1 eV or more lies 1.04 eV higher.", "Direct absorption that is under 1 per μm, but can still matter in a thick piece, begins at the least direct gap of 6.05 eV.", "The polarisations' onsets lie close together: their spread, from where one reaches 1 per μm to where all do, is 0.01 eV.", "Up to 13 eV, the mean ε₂, smoothed by 0.1 eV, has peaks of 2.2 at 8.5 eV, 2.0 at 9.9 eV, 1.9 at 10.7 eV and 2.1 at 11.9 eV.", "The remaining notes are on the crystal's structure and ground state.", "The crystal lies 27 meV per atom above another structure of this formula, one built by analogy with a form of CsAlSiO₄, in space group Pna2_1."]}, "run_times": {"this_property": ["HSE06 single point with band energies (14 atoms, 32 k-points, bands at 4 k-points): 20 s on 16 vCPUs (Intel Xeon).", "r²SCAN single point with independent-particle optics (14 atoms, 75 k-points, 98 bands, k·p interpolation between the k-points): 40 s on 4 vCPUs (Intel Xeon).", "r²SCAN single point with independent-particle optics (14 atoms, 75 k-points, 1 k-point for the optics, 30 empty bands): 12 s on 4 vCPUs (Intel Xeon).", "Together these used 8.8 vCPU-minutes."]}}